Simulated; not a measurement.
{"formula": "Eu3Ni13B2", "space_group": "P6/mmm", "property": "magnetic ground state among collinear orders", "method": {"name": "r²SCAN", "program": "dft", "known_error": "On metals of V to Ni other than oxides and halides in our tests, it told rightly whether a magnet has a net moment or is an antiferromagnet in 82 of 96, made strong magnets' net moments 14% too large on average, and gave moments to 13 of 22 that have no magnetic order. Its competing phases and elements may have used any of our builds. Put on one zero, their energies agreed within 0.13 meV per atom in nine of ten, but about one magnetic run in fifty ended in another state."}, "notes": ["The moments are spins alone, and a site's is that within a sphere whose radius is about 0.4 of its atom's shortest bond.", "A label such as Eu1 counts that element's sites, in the structure's order.", "The polarisation is averaged over about 0.1 eV.", "Moments that are too large can reverse the polarisation's sign, as they do in iron.", "Eu's filled 4f levels lie too high, and can add states of one spin at the Fermi level, so the polarisation may be far too large.", "r²SCAN puts Eu's filled 4f levels too high, which narrows the gap of a compound of divalent Eu or closes it, and its volume can be 5% too small. It also binds trivalent Eu too weakly, by about 0.6 eV for each Eu atom beyond its usual error, in our test against measurement.", "In our tests r²SCAN made most magnetic metals' net moments too large, a few by over half. A weak moment can be several times too large, and even a large one may not be real."], "caution": "Some of these results are doubtful; see the notes after them.", "structure": {"cell": {"a": 5.007, "c": 10.714}, "sites": [["Eu", "1a", 0, 0, 0], ["Eu", "2e", 0, 0, 0.3259], ["Ni", "3g", 0.5, 0, 0.5], ["Ni", "4h", "1/3", "2/3", 0.3194], ["Ni", "6i", 0.5, 0, 0.132], ["B", "2c", "1/3", "2/3", 0]], "relaxed_in": "r²SCAN", "starting_structure": "a calculated one from the Open Quantum Materials Database"}, "values": {"magnetic_order": "ferrimagnetic", "kind_of_order_is_decided_in_this_method": true, "net_moment_μB_per_formula_unit": 16.9, "magnetisation_T": 0.85, "site_moments_μB": {"Eu1": 6.59, "Eu2": 6.62, "Ni1": -0.64, "Ni2": -0.5, "Ni3": -0.1}, "spin_polarisation_at_fermi_level_percent": 74, "list_of_orders": [{"order": "the ground state's order (spins opposed in none of the Eu1–Eu2 pairs at 3.49 Å, all of the Eu2–Ni2 pairs at 2.89 Å and all of the Eu1–Ni2 pairs at 4.48 Å)", "energy_meV_per_magnetic_atom": -43}, {"order": "spins opposed in all of the Eu1–Eu2 pairs at 3.49 Å, all of the Eu2–Ni2 pairs at 2.89 Å and none of the Eu1–Ni2 pairs at 4.48 Å", "energy_meV_per_magnetic_atom": -30}, {"order": "spins opposed in half of the Eu1–Eu2 pairs at 3.49 Å, half of the Eu2–Ni2 pairs at 2.89 Å and all of the Eu1–Ni2 pairs at 4.48 Å", "energy_meV_per_magnetic_atom": -17.8}, {"order": "parallel spins (0.3 to 0.5 μB on Ni)", "energy_meV_per_magnetic_atom": 0}]}, "ground_state": {"method": "r²SCAN", "program": "dft", "energy_above_hull_meV_per_atom": 3}, "notes_on_the_results": {"notes": ["By their coarse meshes of k-points, the list's energies can be several meV off.", "Spins are parallel out to 2.50 Å, and opposed in all of the Eu2–Ni1 pairs at 3.12 Å and in none of the Eu1–Eu2 pairs at 3.49 Å. That leaves out the Ni atoms with smaller moments.", "This is the lowest state found from 15 collinear starts. The list's distances and energies, per magnetic atom, are from rougher runs with fewer k-points, on the structure relaxed from parallel spins. With the full k-points, and relaxed only where that promised a gain, this state lies 42 meV per magnetic atom below parallel spins. Relaxing this order promised next to no gain, so its structure is the one to which the parallel start relaxed. The list leaves out further states, from −13.3 up. The atoms that count as magnetic here are all of the Eu and 23% of the Ni."]}}